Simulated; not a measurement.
{"series": "A molecule parts over two of the surface's atoms (the etchant: HCl; the proton's relay: none; the surface: bare amorphous InGaZnO₄; the atoms to which its halves are drawn: Ga and O; the earlier steps' gas: HCl)", "what_changes": "the number of earlier steps on that atom", "about": "These values are gathered from the members' own records, and the series may have further members that aren't given here. A pair of members is compared in the methods that have both. The methods disagree on it if two put it in opposite orders, each by more than any stated margin, and it's otherwise too close to tell if one is within that margin. Signs are counted likewise. A percentage is null where the mean size is within the margin. Agreement between methods doesn't show that they're right.", "quantities": [{"quantity": "the adsorption energy, in eV", "methods_and_checks": ["Plane-wave PAW DFT on slabs in the DFT code, with no zero-point terms. A learned potential proposed the structures, r²SCAN+rVV10 converged them, and any other method is a single point on those. This sort of step hasn't been checked against measurements. Where 17 saddles from the same search were set against experiments, mostly for small molecules on silicon and metals, r²SCAN+rVV10's energy from the gas was off by 0.38 eV on average (70% of their mean size), and too low in 16. RPBE has no dispersion term, so can put a state that dispersion binds, as it does a large adsorbed molecule, far too high. The methods' agreement is therefore also counted without it."], "members": [{"member": "0", "note": "Its own record lists a doubt.", "r²SCAN+rVV10": -0.53, "HSE06-D3(BJ)": -0.51, "rev-vdW-DF2": -0.4, "RPBE": -0.04, "ωB97M-V": -0.43}, {"member": "2", "note": "Its own record lists a doubt. It's at Ga83, which its earlier steps chose, so other members may be at other sites of the glass.", "HSE06-D3(BJ)": -0.82, "rev-vdW-DF2": -0.73, "RPBE": -0.32, "ωB97M-V": -0.72}]}]}